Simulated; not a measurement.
{"formula": "HgZnSe2", "space_group": "P-4m2", "property": "infrared spectrum", "method": {"name": "r²SCAN+rVV10, from the harmonic vibrations at Γ and the Born charges, with the response to a field in r²SCAN", "program": "dft", "known_error": "In our tests of r²SCAN on 200 measured infrared and Raman lines of 41 crystals, half of the frequencies were within 1.6% and nine in ten within 7%, soft ones worst, but no intensity was compared with a measurement."}, "notes": ["By symmetry, the optical modes are A1, seen in Raman spectra alone; and 2B2 + 3E, seen in both Raman and infrared spectra.", "Only a few kinds of bond are examined in naming a mode's motion, so it may also stretch others.", "The lines are at their harmonic, transverse frequencies. Stability away from Γ wasn't calculated. Intensities are areas, averaged over directions and for a mole of the formula as it's written. A relative one has the largest as 100, and is null where symmetry forbids the line. Brackets give the direction of the field that is absorbed. Only the main shares of the kinetic energy are given.", "The values leave out spin–orbit coupling."], "caution": "The crystal's structure or ground state is in some doubt; see the notes after the results.", "values": {"infrared_active_lines": 5, "strongest_line_cm-1": 151, "its_intensity_km_per_mol": 323, "total_intensity_km_per_mol": 772, "highest_polar_longitudinal_frequency_cm-1": 223, "lines": [{"frequency_cm-1": 29, "symmetry": "E (⊥ c)", "relative_intensity": 6, "raman_active": true, "kinetic_energy": "Hg 38%, Zn 32%, Se 31%"}, {"frequency_cm-1": 129, "symmetry": "B2 (∥ c)", "relative_intensity": 22, "raman_active": true, "kinetic_energy": "Hg 53%, Se 33%"}, {"frequency_cm-1": 151, "symmetry": "E (⊥ c)", "relative_intensity": 100, "raman_active": true, "kinetic_energy": "Se 77%"}, {"frequency_cm-1": 185, "symmetry": "A1", "relative_intensity": null, "raman_active": true, "kinetic_energy": "Se 100%"}, {"frequency_cm-1": 192, "symmetry": "B2 (∥ c)", "relative_intensity": 54, "raman_active": true, "kinetic_energy": "Zn 70%, Se 30%", "motion": "stretches Zn–Se"}, {"frequency_cm-1": 206, "symmetry": "E (⊥ c)", "relative_intensity": 57, "raman_active": true, "kinetic_energy": "Se 56%, Zn 44%", "motion": "stretches Zn–Se"}]}, "structure": {"cell": {"a": 4.135, "c": 5.965}, "sites": [["Hg", "1a", 0, 0, 0], ["Zn", "1c", 0.5, 0.5, 0.5], ["Se", "2g", 0, 0.5, 0.2772]], "relaxed_in": "r²SCAN+rVV10", "starting_structure": "a calculated one from the Open Quantum Materials Database"}, "ground_state": {"method": "r²SCAN+rVV10", "program": "dft", "energy_above_hull_meV_per_atom": 27, "magnetic_order": "none"}, "notes_on_the_results": {"notes": ["The Born charges, as means over directions and each element's atoms, are 2.82 for Hg, 2.12 for Zn and −2.47 for Se.", "The remaining notes are on the crystal's structure and ground state.", "Another structure of this formula, one from Alexandria in space group I-42d, lies 11 meV per atom below the crystal.", "In r²SCAN+rVV10, a gap as narrow as this crystal's is often half the real one, or less."]}, "run_times": {"this_property": ["r²SCAN+rVV10 finite-difference Γ-point phonons with their ground state, 2 runs (4 atoms): 26 s (392 k-points) and 57 s (1,372 k-points) on 16 vCPUs (AMD EPYC).", "r²SCAN DFPT permittivity and Born charges with their ground state (4 atoms, 392 k-points, further k-points of its own for the field's response): 52 s on 4 vCPUs (AMD EPYC).", "Together these used 26 vCPU-minutes."]}}